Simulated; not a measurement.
{"film": "amorphous In–Ga–Zn oxide (In:Ga:Zn = 2:2:1)", "defect": "one added H", "method": "Plane-wave PAW DFT in VASP 6.6.1, with the potentials In_d, Ga_d_GW, Zn, O and H, at 450 eV, in a periodic amorphous cell of about 72 metal atoms, made self-consistent at the one k-point (¼, ¼, ¼). Each run begins with a rough one in PBEsol, which in a charged cell gives a BRMIX warning, as it starts from neutral atoms. Every run is a single point at a structure that r²SCAN relaxed in our DFT code, in a cell that a learned potential had quenched. A defect's structure is a minimum from a search about one site. It needn't be the lowest there, nor its charge the stable one. The cell has one defect for about 100 O, and a uniform background cancels any charge. Its O are matched to the perfect film's by the least movement, which also names any vacant site, and a distance from the defect is from the nearest of that site and its H. r²SCAN and LAK are meta-GGAs, and HSE06 is a screened hybrid. A quadrupole coupling, as NMR sees it, is C_Q = eQV_zz/h, where V_zz is the largest principal value in size of the electric field gradient at the nucleus, with the atoms at rest and no spin. η is that tensor's asymmetry, from 0 to 1, and near 1 the sign of C_Q means little. Q is 2.85783 for ²H, −25.58 for ¹⁷O, 772 for ¹¹⁵In, 107 for ⁷¹Ga and 122 for ⁶⁷Zn, in mb (Pyykkö, Mol. Phys. 116, 1328, 2018), the last good to 8%. The cores are frozen, so their polarisation is left out. The atoms described are any H, any hydroxyl's O, the nearest metal to any H on metal and, where electrons are trapped, the nearby metal or pair of metals whose spheres gain most s electrons in r²SCAN. Beside an H, those must also match the metals that hold the electrons in our DFT code. If that leaves no O or no metal, the most changed one is added, which is that within 4 Å whose 1s level the defect moves most, up or down. In, Ga and Zn count as bonded to O within 2.65, 2.35 and 2.5 Å, and to H within 2.45, 2.2 and 2.25, and H to O within 1.3.", "film's_making": "The film is modelled by 8 cubic, periodic and stoichiometric cells of 168 atoms, with no surface and no hydrogen of their own. A learned potential cooled each from a melt, at 10 K/ps from 1,900 to 700 K, at no pressure. r²SCAN relaxed the cells to zero pressure, though a cube keeps a shear stress of about 1 GPa, and aged them: it put a vacancy (neutral, and +2) or a proton at each O, or a hydride beside each metal atom, relaxed, undid that and relaxed again, and kept any form that was over 0.04 eV lower with no O–O or metal–metal bond. A wider search can still find lower ones. A sputtered or ALD film isn't made so, and its structure may differ.", "known_errors": "Against PySCF's r²SCAN with all electrons in 11 small molecules, the gradients at In, Ga and Zn were on average 10 to 12% too small with the usual potentials, and 2 to 4% with semicore ones, which free the next s and p shells. With either they were about 4% too small at O, and 3% too large at H. In four cells of amorphous InGaZnO₄, semicore potentials raised In's by 10%, Ga's by 9% and Zn's by 4%. No value here is corrected for that. In five defects' cells with the usual potentials, a cutoff of 600 eV or four k-points moved an element's in r²SCAN by under 1% on average. No larger cell was tried, and no second code has repeated a film.", "lab_check": "Against seven measured couplings of Zn, Ga and O in crystalline oxides and hydroxides, r²SCAN's median miss was 20%, which misses our bar of 15%, LAK's 20% and HSE06's 18%. r²SCAN's were 20 to 26% too small at three Ga, 43% at the one Zn, and up to 17% too large at three O. With semicore potentials, which we tried afterwards, its median miss was 18%. We found none at In or H, or in a film.", "series": "Quadrupole couplings: added H atoms in amorphous In–Ga–Zn oxide (In:Ga:Zn = 2:2:1)", "cell": {"name": "cell 1, site 134", "atoms_with_no_defect": "In28 Ga28 Zn14 O98", "side_Å": 12.92, "film's_density_g/cm³": 5.88}, "charge": "−1", "hydrogen_is": "a hydroxyl", "atoms_within_4_Å_of_the_defect_or_described_below,_by_their_numbers_in_this_cell,_xyz_in_Å": "H 168: 0.00 0.00 0.00; O 115: -0.75 0.54 0.35; O 79: 1.06 -1.27 -0.65; O 134: 1.64 0.89 1.44; In 19: 1.80 -1.30 1.34; In 6: -2.19 -0.56 1.36; In 7: -0.86 1.70 -1.96; Ga 34: -0.14 -2.60 -1.03; In 3: -0.13 2.05 1.91; O 85: -1.93 -2.13 -0.53; O 142: -1.11 -0.29 -2.74; O 152: 0.55 2.99 -1.00; O 82: 0.19 -1.90 2.62; O 146: 3.11 1.10 -1.21; In 2: 2.41 2.61 0.12; In 18: 3.03 -1.18 -1.65; O 153: -3.58 0.82 0.58; O 93: 0.96 1.43 -3.31; O 83: -2.20 1.09 2.88; O 127: -1.57 3.38 1.17; O 136: 3.77 -1.10 0.39; In 10: -3.03 2.77 -0.37", "about_this_form": ["In r²SCAN this form's highest filled level lies over the conduction edge or within 0.3 eV of it, so in a larger cell the band may take its electrons.", "Its H is bonded as at charge +1, and metals nearby trap the two further electrons. Except in Ga-rich films with no In, such forms nearly always lie over their site's form at +1 in HSE06, even with the Fermi level at the conduction edge."], "nuclei": [{"nucleus": "²H of atom 168", "is": "a hydroxyl's H", "neighbours_(and_how_many_O_each_metal_has)": "nearest O at 0.986 and 1.78 Å; its O has In at 2.08 Å (5 O), In at 2.26 Å (6 O), In at 2.59 Å (5 O)", "C_Q_MHz": {"r²SCAN": 0.228, "LAK": 0.227, "HSE06": 0.23}, "η": {"r²SCAN": 0.06, "LAK": 0.06, "HSE06": 0.06}}, {"nucleus": "¹⁷O of atom 115", "is": "a hydroxyl's O", "neighbours_(and_how_many_O_each_metal_has)": "In at 2.08 Å (5 O), In at 2.26 Å (6 O), In at 2.59 Å (5 O); H at 0.986 Å", "from_the_defect_Å": 0.99, "in_the_perfect_film": "In at 2.01 Å (4 O), In at 2.10 Å (5 O), In at 2.13 Å (5 O)", "moved_from_there_Å": 0.32, "in_the_perfect_film_in_r²SCAN": {"C_Q_MHz": 4.54, "η": 0.67}, "C_Q_MHz": {"r²SCAN": -5.04, "LAK": -5.28, "HSE06": -5.12}, "η": {"r²SCAN": 0.79, "LAK": 0.72, "HSE06": 0.81}}, {"nucleus": "¹¹⁵In of atom 7", "is": "a metal with a share of the trapped electrons", "neighbours": "O at 2.15, 2.15, 2.28, 2.40 and 2.59 Å; nearest metal In at 2.90 Å", "from_the_defect_Å": 2.73, "in_the_perfect_film": "O at 2.07, 2.09, 2.10, 2.18 and 2.25 Å; nearest metal In at 3.18 Å", "moved_from_there_Å": 1.46, "s_electrons_gained_in_r²SCAN": 0.16, "in_the_perfect_film_in_r²SCAN": {"C_Q_MHz": 310, "η": 0.33}, "C_Q_MHz": {"r²SCAN": 303, "LAK": 311, "HSE06": 325}, "η": {"r²SCAN": 0.21, "LAK": 0.12, "HSE06": 0.14}}, {"nucleus": "¹¹⁵In of atom 10", "is": "a metal with a share of the trapped electrons", "neighbours": "O at 2.15, 2.21, 2.23, 2.24 and 2.30 Å; nearest metal In at 2.90 Å", "from_the_defect_Å": 4.12, "in_the_perfect_film": "O at 2.12, 2.13, 2.13, 2.15 and 2.18 Å; nearest metal Ga at 3.04 Å", "moved_from_there_Å": 0.29, "s_electrons_gained_in_r²SCAN": 0.07, "in_the_perfect_film_in_r²SCAN": {"C_Q_MHz": 296, "η": 0.11}, "C_Q_MHz": {"r²SCAN": 117, "LAK": 106, "HSE06": 112}, "η": {"r²SCAN": 0.67, "LAK": 0.66, "HSE06": 0.68}}], "other_atoms_within_4_Å": {"columns": "the atom (and its neighbours), its distance from the defect in Å, C_Q in MHz in the perfect film in r²SCAN, the same here in r²SCAN, LAK and HSE06, and η here in r²SCAN", "rows": ["O 79 (In2Ga, was In3Ga) 1.78 -2.61 4.03 3.83 4.20 0.44", "O 134 (In3Zn) 2.35 -2.76 -2.40 -2.26 -2.59 0.72", "In 19 (6 O) 2.59 -144 -104 -102 -109 0.15", "In 6 (5 O, was 4 O) 2.64 -285 -323 -320 -340 0.43", "Ga 34 (4 O) 2.80 -7.6 -14.2 -14.2 -14.6 0.66", "In 3 (6 O, was 5 O) 2.81 227 229 228 238 0.98", "O 85 (In3Ga, was In2Ga) 2.92 -3.68 -2.94 -2.87 -3.03 0.41", "O 142 (In3) 2.97 4.92 4.18 3.85 4.48 0.51", "O 152 (In2Ga) 3.20 -4.28 3.59 3.28 3.69 0.21", "O 82 (InGaZn) 3.25 4.97 4.06 3.74 4.28 0.27", "O 146 (In2GaZn) 3.52 2.89 3.68 3.40 3.89 0.40", "In 2 (6 O) 3.55 166 -160 -158 -166 0.97", "In 18 (6 O) 3.65 218 207 204 219 0.77", "O 153 (In2Ga) 3.72 5.05 4.24 4.03 4.53 0.20", "O 93 (In3Ga) 3.73 4.07 -3.02 -2.81 -3.19 0.51", "O 83 (In3Ga, was In2Ga) 3.78 4.90 -3.81 -3.74 3.89 0.95", "O 127 (In2Ga) 3.91 2.76 2.82 2.54 3.13 0.36", "O 136 (In2GaZn) 3.95 0.99 -1.52 -1.44 -1.54 0.79"]}, "run_times": ["r²SCAN ground state, with core levels and field gradients, in VASP, 2 runs (168 to 169 atoms): 639 to 822 s each on 16 vCPUs (AMD EPYC, Intel Xeon).", "LAK ground state, with core levels and field gradients, in VASP (169 atoms): 922 s on 16 vCPUs (AMD EPYC).", "HSE06 ground state, with core levels and field gradients, in VASP (169 atoms): 2,828 s on 16 vCPUs (Intel Xeon)."]}